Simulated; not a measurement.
{"formula": "Ni2GaP", "space_group": "P2_1/c", "property": "optical response and colour of a metal", "method": {"name": "r²SCAN", "program": "dft", "known_error": "In our tests on 21 metals, its reflectance near 633 nm missed the measured one by 4 percentage points in the median, but by 19 to 28 in copper, TiN and AuAl₂, and in an earlier test by 38 in VN."}, "notes": ["The spectrum is that of independent particles, without local fields or spin–orbit coupling. The free electrons' damping isn't calculated, but taken as 0.1 eV. The transitions between bands are smeared by 0.1 eV, and their lifetimes, which would smooth peaks and dips, are left out.", "A reflectance is a flat surface's at normal incidence, and the colour is that of its mirror reflection in daylight. They and ε are means over polarisations. The film is free-standing and has that mean ε, and the sunlight is AM1.5G. The sphere is far smaller than the wavelength, and a value for a range is a mean over photon energy.", "The lowest plasmon is taken as the first energy at which ε₁ rises through zero with an ε₂ under 2, or under 5 if that zero is sharp. The strongest peak of energy loss can lie far higher. Over 8 eV ε₁ often grazes zero, so the plasmon can be many eV wide, and another zero could have counted. Its energy hasn't been tested against measurement."], "values": {"unscreened_plasma_energy_of_free_electrons_eV": 3.97, "least_unscreened_plasma_energy_over_polarisations_eV": 3.62, "polarisation_of_plasmon_and_onset": "in the direction in which the crystal conducts best", "lowest_plasmon_eV": 20.13, "interband_onset_eV": null, "reflectance_percent": {"450 nm": 47, "550 nm": 53, "633 nm": 54, "650 nm": 54}, "permittivity_at_633_nm": {"ε1": 2.1, "ε2": 20}, "interband_ε2": {"0.5 eV": 57, "0.75 eV": 37, "1 eV": 26, "1.25 eV": 26, "1.5 eV": 24, "2 eV": 20, "3 eV": 14, "5 eV": 12}, "colour_CIELAB": {"L*": 78, "a*": -1, "b*": 5, "C*": 6}, "sunlight_absorbed_by_an_opaque_piece_percent": 44, "daylight_through_a_10_nm_film_percent": 24, "width_of_hyperbolic_range_eV": 0.0, "absorption_of_a_small_sphere_in_water_um2_per_um3": {"400 to 700 nm": 15, "700 to 1350 nm": 5.5}, "mean_interband_ε2_from_800_to_2500_nm": 32}, "structure": {"cell": {"a": 6.822, "b": 5.624, "c": 5.176, "beta": 90.39}, "sites": [["Ni", "4e", 0.0954, 0.1985, 0.4954], ["Ni", "4e", 0.3391, 0.6929, 0.0076], ["Ga", "4e", 0.3837, 0.1101, 0.1958], ["P", "4e", 0.1302, 0.5653, 0.3122]], "relaxed_in": "r²SCAN", "starting_structure": "a calculated one from the Alexandria database"}, "ground_state": {"method": "r²SCAN", "program": "dft", "energy_above_hull_meV_per_atom": 17, "magnetic_order": "none"}, "notes_on_the_results": {"notes": ["The free electrons' plasma energy is 3.97 eV (4.6 along c, 3.7 perpendicular to the bc plane and 3.6 along b). The plasmon is given for light polarised in the direction in which the crystal conducts best. That polarisation's ε₁ first rises through zero at 1.12 eV, but with an ε₂ of 17 that is too damped to count as a plasmon. The lowest zero that is sharp, or has little loss, is the plasmon at 20.13 eV.", "For light polarised in the direction in which the crystal conducts best, the ε₂ of the transitions between bands is already over 1 at 0.3 eV, the lowest energy that is looked at, so no onset is given. A clear window, in which it stays under 1 just above the plasmon, is looked for only where the plasmon lies under 5 eV.", "At 633 nm, by axis, ε is −5.4 + 19i at 4° from a, 1.3 + 24i along b and 10 + 18i nearly perpendicular to the ab plane. Depending on the polarisation, the reflectance runs from 47 to 59%, a contrast of 12 points.", "The absorption of a small sphere of it in water has no strong, clear peak between 0.5 and 5 eV, but rises to 42 μm² per μm³ by 5 eV. The sphere's plasmon needs ε₁ near −3.5 and a small ε₂.", "From 1.04 eV to 2.72 eV, ε₁ is negative for one polarisation and positive for another, and that is the widest of several such stretches. But to count as hyperbolic it has to be larger in size than ε₂ in both, and no such range is 0.05 eV wide. Within that stretch it comes nearest at 1.88 eV, where ε is −6.4 + 21i at 3° from a and 9.7 + 17i nearly perpendicular to the ab plane."]}, "run_times": {"this_property": ["r²SCAN single point with independent-particle optics (16 atoms, 300 k-points, 150-point k-mesh for the optics, 214 bands, k·p interpolation between the k-points): 59 s on 16 vCPUs (AMD EPYC)."]}}